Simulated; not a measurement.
{"step": "Al(N(CH3)2)3Br* → Al(N(CH3)2)3* + Br*", "face": "Al₃Ti(110)", "about": "Part of a network of reactions for the thermal atomic layer deposition of Al3Ti on itself. The slab was cut from the crystal at rev-vdW-DF2's lattice (a = 3.833, c = 8.610 Å), and is 8.1 Å thick, with its lowest 57% of atoms held and Al outermost. In rev-vdW-DF2 it had the lowest surface energy of 23 endings of 9 low-index faces that aren't polar, each in its smallest cell, at chemical potentials midway between those of the film's equilibria with its two neighbouring solids. In rev-vdW-DF2's tests of this slab with Cl, CO and an adatom, a finer k-mesh than the energies' moved an energy of adsorption by up to 0.03 eV (1.9%), a wider cell (where the site was the same) by 0.007 eV (0.5%), and more held layers by 0.07 eV (4.5%), where the percentages are of those energies' mean size.", "method": "Plane-wave PAW DFT in our DFT code. rev-vdW-DF2 made the structures and vibrations, from starts that learned potentials proposed, and r²SCAN+rVV10, optB88-vdW and RPBE are single points on those structures. optB88-vdW is close kin to rev-vdW-DF2, so their agreement shows little, and RPBE has no dispersion, so it binds large fragments too weakly. A star marks what is adsorbed. Each fragment is alone in its cell on a clean face, where a film that grows is crowded and rough. Energies are electronic, with no zero-point energy unless they say so. The slab is Al88Ti24, with its lowest 64 atoms held, in a cell of 1.87 nm² by 27.5 Å, with a dipole correction. Its k-mesh is 2×2 shifted for structures and 2×2 shifted for energies, which are extrapolated from a Gaussian smearing of 0.2 eV. Each energy had a search for lower electronic states. rev-vdW-DF2's also tested for a magnet, and the other methods have spin only where it found one. Wavenumbers are with the slab held still, so by the reduced mass the stretch of a bond to one of its atoms is too low, by up to about half where that atom is much the lighter. Reactants and products are each at their lowest found, and apart, from runs that aren't among those timed here. For a metal complex that any cycle doses, a whole silane, H2, O2, O3 and N2O, that is only among the forms in which it lands from the gas. Atoms count as bonded within 1.22 times the sum of their covalent radii plus 0.1 Å, and hollows of different stacking aren't told apart.", "search": "The learned potential PET-MAD began 18 scans and 40 guesses with the bonds half made, and refined the lowest, which it also tried at 24 other places. Another learned potential climbed from 32 copies of the lowest tops. DFT tried 4 of the lowest paths, and a lower one may exist. Moves between sites and conformers are taken to be faster than the step. One calculator jumped between all these structures, which is the likely cause of any warning on its trajectory's energy.", "known_errors": ["Against 15 barriers of small molecules on Ru, Rh, Ir and NiAl, derived from measurements (three are those of functionals that match molecular beams, one of them RPBE), the mean absolute error was 0.41 eV (46% of the mean size) in rev-vdW-DF2, 0.50 (55%) in r²SCAN+rVV10, 0.35 (39%) in optB88-vdW and 0.16 (18%) in RPBE. On average rev-vdW-DF2 put the 7 from the gas 0.56 eV (77%) too low, the 5 splittings on the surface 0.29 eV (31%) too low and the 3 recombinations 0.28 eV (22%) too high. In rev-vdW-DF2, 29 differences between them of over 0.2 eV (0.87 on average) were 58% off, and 86% had the right sign. So rev-vdW-DF2 missed our pass mark (0.2 eV and 25%, with differences under 50% off and 85% right in sign). RPBE met it. Trends between faces are barely tested. No measured case had a halogen, a precursor or a large ligand, or was on Mo or a silicide.", "In all 26 whole reactions that were checked against tabulated enthalpies (of metal halides, carbonyls and RuO₄), all four methods put the way from the gaseous precursor to the film too far uphill, by a mean 1.6 to 1.9 eV a molecule (47% to 57% of the mean size). Their spread doesn't show this error, and how it's shared among the steps is unknown.", "A random 162 steps were searched again on PET-MAD alone, about three times as hard and from another seed. In rev-vdW-DF2 its top was over 0.1 eV lower (about 14% of a typical barrier) in 24, and that much higher in 11. Only 10 of the lower ones were converged saddles that lead to the products, and those were at most 0.5 eV lower.", "As a test of the program alone, VASP made r²SCAN+rVV10 single points on the same structures for 1099 steps of smaller fragments without spin. Its barriers differed from our DFT code's by a mean 0.004 eV (0.6% of their mean size), and by at most 0.03."], "outcome": "The top is a saddle that was converged on DFT's forces, with a negative curvature along its mode. DFT relaxations from its two sides gave the structures before and after it. Those could stop at 0.05 eV/Å, so either may be a shelf and no true minimum.", "top_above_the_reactants_eV": {"rev-vdW-DF2": 0.76, "r²SCAN+rVV10": 0.81, "optB88-vdW": 0.77, "RPBE": 0.51, "range": "0.30 eV, 42% of their mean size (0.05 eV without RPBE)"}, "reaction_energy_eV": {"rev-vdW-DF2": -0.28, "r²SCAN+rVV10": -0.32, "optB88-vdW": -0.2, "RPBE": -0.5, "range": "0.30 eV, 92% of their mean size (0.12 eV without RPBE)", "signs": "agree"}, "rates": {"about": "By transition-state theory, at kT/h over the highest in free energy of the top and the two sides, with no tunnelling, diffusion or count of equivalent paths. Where two fragments meet, a constant is per site, and is to be multiplied by both coverages. The adsorbate's atoms vibrate harmonically on a rigid slab, with imaginary modes and those under 50 cm⁻¹ raised to that, which understates the entropy of what is loosely bound.", "°C": [200, 300, 400], "forward": {"rev-vdW-DF2_zero_point_change_to_the_top_eV": -0.05, "rev-vdW-DF2_prefactor_over_the_top_at_300_°C_per_s": "3.1e+13", "log10_rate_constant_per_s": {"rev-vdW-DF2": [5.8, 7.2, 8.2], "r²SCAN+rVV10": [5.4, 6.8, 7.9], "optB88-vdW": [5.7, 7.1, 8.1], "RPBE": [8.5, 9.4, 10.0], "range": [3.1, 2.6, 2.1], "range_without_RPBE": [0.4, 0.4, 0.3]}}, "backward": {"rev-vdW-DF2_zero_point_change_to_the_top_eV": 0.02, "rev-vdW-DF2_prefactor_over_the_top_at_300_°C_per_s": "3.9e+12", "log10_rate_constant_per_s": {"rev-vdW-DF2": [1.3, 3.2, 4.6], "r²SCAN+rVV10": [0.4, 2.5, 4.0], "optB88-vdW": [2.0, 3.9, 5.2], "RPBE": [1.5, 3.4, 4.8], "range": [1.6, 1.4, 1.2], "range_without_RPBE": [1.6, 1.4, 1.2]}}}, "in_rev-vdW-DF2": {"apart": {"Al(N(CH3)2)3Br*": "Al to 1 Al; N to 1 Al (×3)", "Al(N(CH3)2)3*": "Al to 4 Al and 1 Ti; N to 1 Al (×2)", "Br*": "Br to 2 Al"}, "along_the_path": {"before": {"eV_against_the_top_on_the_structures_mesh": -0.62, "parting_Al1–Br2_Å": 2.35, "bonded": "N to 1 Al (×2)"}, "top": {"eV_against_the_top_on_the_structures_mesh": 0.0, "parting_Al1–Br2_Å": 3.15, "bonded": "Al to 2 Al; Br to 1 Al; N to 1 Al (×2)"}, "after": {"eV_against_the_top_on_the_structures_mesh": -0.66, "parting_Al1–Br2_Å": 4.34, "bonded": "Al to 2 Al and 1 Ti; Br to 2 Al; N to 1 Al (×2)"}}, "at_the_top": {"bonds_to_the_slab_Å": {"Al1–Al(s)": [3.01, 3.08], "Br2–Al(s)": [2.44], "N7–Al(s)": [2.02], "N16–Al(s)": [2.08]}, "own_bonds_Å": {"Al1–N7": 1.95, "C3–N7": 1.49, "N7–C8": 1.48, "Al1–N16": 1.93, "C12–N16": 1.49, "N16–C17": 1.49, "Al1–N25": 1.82, "C21–N25": 1.46, "N25–C26": 1.45}, "bader_charge_e": -1.23, "bader_charges_e": {"Al1": 2.17, "Br2": -0.79, "C3": 0.28, "N7": -1.51, "C8": 0.27, "C12": 0.27, "N16": -1.52, "C17": 0.28, "C21": 0.35, "N25": -1.38, "C26": 0.35}, "work_function_eV": {"clean": 4.31, "with_it": 3.88}, "largest_move_of_a_slab_atom_Å": 0.22, "wavenumbers_cm-1": "59i 30 53 62 64 88 100 117 135 141 158 163 185 193 199 202 219 224 237 249 263 276 282 320 347 351 375 396 440 476 525 564 620 872 878 966 1003 1008 1052 1062 1067 1076 1077 1085 1120 1128 1132 1141 1195 1198 1247 1372 1383 1393 1399 1405 1407 1412 1418 1419 1424 1431 1434 1438 1449 1451 1454 1455 1468 2835 2856 2858 2861 2882 2892 2903 2906 2944 2959 2960 2962 2992 2999 3001 3026 3027 3045", "structure_Å": "Al1 0.00 0.00 2.63; Br2 0.79 3.04 2.56; C3 0.06 -2.89 2.87; H4 0.03 -2.71 3.96; H5 -0.95 -3.06 2.49; H6 0.64 -3.81 2.68; N7 0.72 -1.75 2.17; C8 2.14 -1.77 2.58; H9 2.62 -2.72 2.28; H10 2.22 -1.68 3.68; H11 2.70 -0.94 2.11; C12 -2.45 1.40 2.71; H13 -3.51 1.48 2.39; H14 -1.88 2.24 2.29; H15 -2.44 1.48 3.81; N16 -1.89 0.10 2.27; C17 -2.78 -0.98 2.78; H18 -2.74 -1.05 3.88; H19 -3.82 -0.76 2.48; H20 -2.51 -1.95 2.35; C21 1.80 0.71 4.77; H22 2.17 0.12 5.63; H23 1.79 1.77 5.08; H24 2.53 0.63 3.96; N25 0.48 0.25 4.37; C26 -0.48 0.51 5.42; H27 -0.14 0.05 6.37; H28 -1.47 0.08 5.20; H29 -0.62 1.60 5.62; Al(s) -1.77 -0.03 0.19; Al(s) 0.45 -1.79 0.17; Al(s) 0.89 3.23 0.13"}}, "notes": ["Whatever has over nine atoms other than H is in a wider cell than the rest. Each energy is taken against its own cell's clean slab."], "run_times": ["a search for a fragment's poses with the learned potential PET-MAD (141 atoms): 882 s on 16 vCPUs (Intel Xeon).", "a search for a step's saddles with the learned potential PET-MAD (141 atoms): 2,224 s on 16 vCPUs (Intel Xeon).", "rev-vdW-DF2 search for a saddle and its ends in our DFT code, with the learned potential PET-MAD choosing the steps, 2 runs (141 atoms): 1,420 to 1,533 s each on 16 vCPUs (AMD EPYC, Intel Xeon).", "rev-vdW-DF2 relaxation of a slab in our DFT code (112 atoms): 39 s on 16 vCPUs (AMD EPYC).", "rev-vdW-DF2 single point on a slab in our DFT code, with a search for lower electronic states, 3 runs (112 to 141 atoms): 21 to 230 s each on 16 vCPUs (AMD EPYC).", "r²SCAN+rVV10 single point on a slab in our DFT code, with a search for lower electronic states, 2 runs (112 to 141 atoms): 121 to 186 s each on 16 vCPUs (AMD EPYC, Intel Xeon).", "optB88-vdW single point on a slab in our DFT code, with a search for lower electronic states, 2 runs (112 to 141 atoms): 41 to 75 s each on 16 vCPUs (AMD EPYC, Intel Xeon).", "RPBE single point on a slab in our DFT code, with a search for lower electronic states, 2 runs (112 to 141 atoms): 27 to 42 s each on 16 vCPUs (AMD EPYC).", "searches for saddles and their ends with a learned potential, and not DFT (141 atoms): 25 s on one shared H100.", "rev-vdW-DF2 force constants of an adsorbate by finite differences in our DFT code, 5 runs (141 atoms): 617 to 1,408 s each on 16 vCPUs (AMD EPYC, Intel Xeon)."]}